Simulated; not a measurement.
{"formula": "CrWO4", "space_group": "Pc", "property": "magnetic ground state among collinear orders", "method": {"name": "r²SCAN+U (U = 1 eV on Cr and 3 eV on W)", "program": "our DFT code", "known_error": "On oxides and halides with a U in our tests, it told rightly whether a magnet has a net moment or is an antiferromagnet in 158 of 184, missed measured ordered moments by 0.3 μB on average, and gave an order to 10 of 11 that really have none. Its competing phases and elements may have used any of our builds. Put on one zero, their energies agreed within 0.13 meV per atom in nine of ten, but about one magnetic run in fifty ended in another state."}, "notes": ["The moments are spins alone, and a site's is that within a sphere whose radius is about 0.4 of its atom's shortest bond. That holds only a third to three quarters of a 4d or 5d ion's spin.", "The values with spin–orbit coupling rest on a further run, with no atom moved and the spins started along c. All the others leave it out.", "The gap in r²SCAN+U may be too narrow, but a U on Mo or W can also open a gap in a crystal that is really a metal.", "The magnetic orders were compared without spin–orbit coupling, which is strong on W, and can change which is lowest.", "With a U, an order of the d orbitals can distort a crystal far more than it really does."], "caution": "Some of these results are doubtful; see the notes after them.", "structure": {"cell": {"a": 4.561, "b": 5.525, "c": 5.056, "beta": 90.84}, "sites": [["Cr", "2a", 0, 0.1465, 0], ["W", "2a", 0.4986, 0.3367, 0.5098], ["O", "2a", 0.2241, 0.1181, 0.3355], ["O", "2a", 0.2654, 0.3849, 0.8318], ["O", "2a", 0.7191, 0.38, 0.1716], ["O", "2a", 0.767, 0.1234, 0.6585]], "relaxed_in": "r²SCAN+U (U = 1 eV on Cr and 3 eV on W)", "starting_structure": "a calculated one from the Open Quantum Materials Database"}, "values": {"magnetic_order": "ferromagnetic", "kind_of_order_is_decided_in_this_method": false, "net_moment_μB_per_formula_unit": 4.0, "magnetisation_T": 0.73, "site_moments_μB": {"Cr": 2.51, "W": 0.43}, "with_spin_orbit": {"sizes_of_spin_moments_μB": {"Cr": 2.51, "W": 0.42}, "net_spin_moment_μB_per_formula_unit": 3.97}, "without_it_on_the_same_k_points": {"sizes_of_spin_moments_μB": {"Cr": 2.51, "W": 0.43}, "net_spin_moment_μB_per_formula_unit": 4.0}, "list_of_orders": [{"order": "parallel spins", "energy_meV_per_magnetic_atom": 0}, {"order": "spins opposed in none of the Cr–Cr pairs at 3.00 Å, all of the W–W pairs at 3.11 Å, 2/3 of the Cr–W pairs at 3.51 Å and none at 3.57 Å", "energy_meV_per_magnetic_atom": 1.9}, {"order": "spins opposed in none of the Cr–Cr pairs at 3.00 Å, none of the W–W pairs at 3.11 Å, 1/3 of the Cr–W pairs at 3.51 Å and none at 3.57 Å", "energy_meV_per_magnetic_atom": 2.4}, {"order": "spins opposed in all of the Cr–Cr pairs at 3.00 Å, none of the W–W pairs at 3.11 Å, 2/3 of the Cr–W pairs at 3.51 Å and none at 3.57 Å", "energy_meV_per_magnetic_atom": 11.9}, {"order": "Cr opposed to W (spins opposed in none of the Cr–Cr pairs at 3.00 Å, none of the W–W pairs at 3.11 Å, all of the Cr–W pairs at 3.51 Å and all at 3.57 Å)", "energy_meV_per_magnetic_atom": 41}]}, "ground_state": {"method": "r²SCAN+U", "program": "our DFT code", "energy_above_hull_meV_per_atom": 47}, "repeats": [{"of": "relaxation and ground state", "report": ["VASP relaxed CrWO₄ again in r²SCAN+U, from our DFT code's structure and magnetic order, with VASP's own PAW files. Our DFT code's values are in brackets.", "It has space group Pc (within 0.1 Å of space group P2/c), with a = 4.568 Å (4.561 Å), b = 5.536 Å (5.525 Å), c = 5.063 Å (5.056 Å), β = 90.87° (90.84°), and no atom shifted by more than 0.013 Å within the cell.", "Formation energy: −2.218 eV per atom (−2.215).", "Volume: 10.67 Å³ per atom (10.62).", "Gap: 0.61 eV (0.64).", "Net moment: 4.00 μB per formula unit (4.00).", "Largest site moment: 2.52 μB (2.51).", "VASP's U acts within its atomic spheres, on other orbitals than our DFT code's, so the codes differ more than they would without a U. VASP's fitted energies for Cr, W and O were matched to our DFT code's results, so the formation energies agree partly by construction.", "In the repeat of the ground state's state, each element's largest moment in μB is Cr 2.52 (2.51) and W 0.44 (0.43).", "The repeat ended in the magnetic order that it was started in.", "VASP can't search for the lowest filling of the d orbitals, so it was started from the one that our DFT code found, and kept that. Started from free atoms instead, it finds the same filling."], "run_times": {"this_calculation": ["The learned potential PET-OMat, finite-difference Hessian to precondition DFT's relaxation (12 atoms): 14 s on 4 vCPUs (Intel Xeon).", "VASP, r²SCAN+U relaxation (12 atoms, 336 k-points, spin-polarised, 4 steps): 13 min on 32 vCPUs (Intel Xeon).", "VASP, r²SCAN+U single point (12 atoms, 336 k-points, spin-polarised): 7.5 min on 16 vCPUs (AMD EPYC).", "VASP, r²SCAN+U single point with band energies (12 atoms, 336 k-points, bands at 330 k-points, spin-polarised): 23 min on 16 vCPUs (AMD EPYC).", "Together these used 15 vCPU-hours."]}}], "notes_on_the_results": {"notes": ["By their coarse meshes of k-points, the list's energies can be several meV off.", "The crystal's structure is within 0.1 Å of space group P2/c.", "The crystal's relaxation began in space group P2/c with 12 atoms in the primitive cell, and didn't keep that symmetry.", "The crystal lies 47 meV per atom above another structure of this formula, one from the Materials Project in space group Cmmm.", "The magnetic order is undecided, since the lowest states are too close to rank with confidence. One of them has opposed spins and no net moment, and the values are for another.", "This is the lowest state found from 25 collinear starts. The list's distances and energies, per Cr or W atom, are from rougher runs with fewer k-points, on the structure relaxed from parallel spins. With the two compared states relaxed and with the full k-points, the best other state lies 0.9 meV per Cr or W atom higher. The gap depends on the order: in r²SCAN+U and on the same k-points, another state, with opposed spins and no net moment, has a gap that is 0.67 eV wider. The list leaves out further states, from +4.7 up.", "The electrons with a U may settle in several states, and this is the lowest that a search found in this cell. The orbitals with a U have less symmetry than the starting structure, and the atoms were free to follow.", "A U works against bonds between atoms of Mo or W, and favours moments in their place. In our tests the U stretched the Mo–Mo pairs of four halides 0.6 to 0.7 Å beyond their measured lengths, which r²SCAN alone missed by 0.2 to 0.3. It stretched two other crystals' by 0.2, and left several as they were. In this crystal, atoms of Mo or W have moments, and their polyhedra share edges or faces. Not all such neighbours really bond. But if these do, their moments, their couplings and the gap may be false, and a form with shorter bonds may be more stable. An oxide may also seem much more stable than it is: of 36 with such moments, the U lowered the energy above the hull in 28, and by over 100 meV per atom in 11."]}}